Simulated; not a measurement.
{"property": "capture of carriers at a defect's level", "host": "silicon", "formula": "Si", "space_group": "Fd-3m", "defect": "Au on a site of Si next to Bi on a site of Si", "symbol": "Au_Si–Bi_Si", "level": "(0/-1)", "series": ["Capture at the levels of Au_Si–Bi_Si in silicon", "Capture at the (0/-1) level of Au_Si in silicon, alone and with a neighbouring defect", "Capture at the (0/-1) level of Bi_Si in silicon, alone and with a neighbouring defect"], "method": "Every value is calculated by DFT, and not measured, in our plane-wave PAW DFT code. Each is under its method's name: the screened hybrid HSE06; DD-r²SCAN, which is r²SCAN with a share of 1/ε∞ = 0.089 of unscreened exact exchange; the middle-range hybrid HISS; or plain r²SCAN, whose gap is too narrow. The cell has 216 sites, on r²SCAN's lattice, with a shifted 2×2×2 k-mesh and smooth cutoffs centred on 330 eV (HSE06 and HISS) and 420 eV (DD-r²SCAN and r²SCAN). Each charge's start came from a search of many sites, shapes and spins in r²SCAN and HSE06, on an earlier build. HSE06 relaxed those starts. To find two states that a downhill path joins, one charge's structure is then given the other charge and relaxed. Each method relaxed both states at those spins, and followed each along the line through the minima, with closed shells kept unpolarised. Lower electronic states were searched for at both minima's structures, and not at the other points. The points take a looser SCF tolerance than the default, which moved a test's energy by under 0.2 meV. Where the carrier leaves its orbital on the defect, the difference of the two curves is extended as a straight line. Levels have Kumagai and Oba's correction (Phys. Rev. B 89, 195205), and count from that method's own band edges. Cross-sections follow Alkauskas, Yan and Van de Walle (Phys. Rev. B 90, 075202), on each method's anharmonic curves. All take HSE06's electron–phonon coupling with the bands within 26 meV of the edge, uncorrected for the cell's charge, and a point charge's Sommerfeld factor at HSE06's harmonic mean mass. That analysis is by our own code. There is no spin–orbit coupling, dispersion term, vibrational entropy or narrowing of the gap by vibrations.", "lab_check": {"result": "This kind missed most of the marks that were set before it was compared with measurements. Only its levels passed. The figures are HSE06's, mostly for Si, Ge and GaN, and no gate oxide or silicon nitride was checked.", "levels": "Passed in HSE06 and DD-r²SCAN, and missed in the other two. 55 of 57 were found, and missed by 0.13 eV on average (10% of the gap), and by up to 0.67. DD-r²SCAN's missed by 0.13, HISS's by 0.18 and r²SCAN's by 0.28. Differences within a host missed by 0.14 eV, which is 90% of their mean size, though those over 0.2 eV had the right sign in 93% of pairs. The only three in oxides (Ga₂O₃ and ZnO) were all about 0.4 eV too shallow (34 to 71% of their depth). HSE06's gaps of GaN and AlN are 8% too narrow, and the other hybrids' 5 to 16% too wide. Oxides' gaps may be further off.", "relaxation_energies": "Missed. 20 were too large by 0.17 eV on average (53% of the measured mean), as an offset and not a factor, and the other hybrids' were larger still. In GaN about 0.07 eV of that comes from how the measured ones are defined. Changes within a host were good to 28%, and those over 0.1 eV had the right sign in 96% of pairs. Ten phonon energies were 37% too low, largely as they leave out the ions beyond the cell.", "light": "Missed. All 16 energies were too low, by 0.45 eV on average (17%; DD-r²SCAN's missed by 12% and HISS's by 11%) and by up to 1.3 in ZnO, though changes over 0.2 eV within a host all had the right sign. Ten widths in GaN were within 11% on average, but their order was unreliable.", "cross_sections": "Missed badly. 30 of 44 got a value. The 16 that release under three times their relaxation energy were off by a median factor of 10, and by up to 10⁵. The other 14 were off by a median factor of about 6,000, and by up to 10¹⁰ or more, nearly all too low, as were all 7 at attractive centres.", "barriers": "Missed. The cross-sections' own had a value for only 11, which missed by 0.02 eV on average, or as much as their size. Of the 16 classical barriers on the curves, 8 were under 0.1 eV, and the rest were 0.12 to 2.3 eV. So a high barrier or a small cross-section here doesn't show that the real capture is slow."}, "known_error": "A random sample, of 69 levels of 25 defects, was repeated in HSE06 in a cell about twice as large, at one k-point. In gaps over 2 eV the levels moved by 0.3% of the gap on average, the relaxation energies by 1.5% of their mean and the barriers by 5% of theirs. In narrower gaps those were 1.3%, 7% and 27%, the last mostly in a few cases. Cross-sections typically moved under twofold, but at worst by over 10⁵ (in Ge). By the later, fuller set of those repeats, about one in nine distances between the minima, and one in seven Huang–Rhys factors, moved by 10% or more. Searching 26 crossings in all coordinates changed their barriers by about 20% of their mean, and lowered 5 by over 0.1 eV. In a small cell, VASP's HSE06 repeated 172 sums of the two relaxation energies to 0.3% of their mean in the wider gaps, and to 0.5% in the narrower. In one more it ended in another electronic state, and was 55% higher. A barrier that rests on an extended curve is rough. Searching 61 defects again, with three times the random moves, found a lower state at 7 of their 183 stable charges (4%).", "definitions": "Q is the mass-weighted distance along the straight line from the higher charge's minimum (x = 0) to the lower's (x = 1). A charge's relaxation energy is its energy at the other's structure above its own minimum. Its phonon energy is from the cell's curvature along Q about that minimum, and its Huang–Rhys factor counts the phonons in its relaxation. A barrier on the curves is the least classical energy at which the two states meet, with the carrier at its band's edge. Tunnelling or a crossing off the line can make a real activation energy far lower, and a repulsive centre's field adds to it. Marcus's is (released − λ)²/4λ, for the mean relaxation energy λ, where the two are within twofold. A capture is inverted if it releases more than the final charge's relaxation energy. Light's energies are vertical ones, between the level and that band's edge. They're given where they lie in the gap and both charges keep the carrier on the defect, and don't show that it glows. A width is at half height, for a Gaussian. It takes one vibration along the line for all those in the cell, and so is narrower than they would give wherever soft and stiff ones both take part. A cross-section is for direct capture by many phonons alone, into one final structure, and is the coefficient over √(3kT/m), with the density-of-states mass. It leaves out capture through excited or hydrogen-like states, other vibrations, Auger capture and light, so a real one can be far larger. The carrier is taken to be in its band, though many oxides trap holes by themselves. A host's atom between the sites, with an empty site beside it, has sometimes just swung aside by about 1 Å, with its bonds whole. A small v is a vacancy.", "notes_with_values_in_HSE06_unless_they_name_another_method": ["Some of these results are doubtful; see the notes after them."], "band_gap_eV": {"HSE06": 1.14, "DD-r²SCAN": 1.15, "HISS": 1.42, "r²SCAN": 0.77}, "level_above_valence_band_eV": {"HSE06": 0.72, "DD-r²SCAN": 0.69, "HISS": 0.87, "r²SCAN": 0.53}, "distance_between_the_minima_u½Å": {"HSE06": 2.36, "DD-r²SCAN": 2.15, "HISS": 2.32, "r²SCAN": 2.04}, "longest_move_of_an_atom_Å": {"HSE06": 0.1, "DD-r²SCAN": 0.09, "HISS": 0.09, "r²SCAN": 0.08}, "states": [{"charge": 0, "net_spin_μB": 0, "structure_in_HSE06": "One Bi lies on a 4-fold site of Si, with 3 Si at 2.60 to 2.62 Å and 1 Au at 2.76 Å. One Au lies 0.54 Å from a 4-fold site of Si, with 3 Si at 2.36 to 2.41 Å and 1 Bi at 2.76 Å. Those two atoms are 2.76 Å apart.", "relaxation_energy_eV": {"HSE06": 0.11, "DD-r²SCAN": 0.1, "HISS": 0.13, "r²SCAN": 0.08}, "phonon_energy_meV": {"HSE06": 13, "DD-r²SCAN": 14, "HISS": 15, "r²SCAN": 13}, "Huang_Rhys_factor": {"HSE06": 8.3, "DD-r²SCAN": 7.3, "HISS": 9.0, "r²SCAN": 6.1}}, {"charge": -1, "net_spin_μB": 1, "structure_in_HSE06": "One Bi lies on a 4-fold site of Si, with 3 Si at 2.62 Å and 1 Au at 2.78 Å. One Au lies 0.61 Å from a 4-fold site of Si, with 3 Si at 2.35 to 2.40 Å and 1 Bi at 2.78 Å. Those two atoms are 2.78 Å apart.", "relaxation_energy_eV": {"HSE06": 0.11, "DD-r²SCAN": 0.1, "HISS": 0.13, "r²SCAN": 0.09}, "phonon_energy_meV": {"HSE06": 13, "DD-r²SCAN": 14, "HISS": 14, "r²SCAN": 14}, "Huang_Rhys_factor": {"HSE06": 8.7, "DD-r²SCAN": 7.6, "HISS": 9.2, "r²SCAN": 6.2}}], "electron_capture": {"reaction": "Au_Si–Bi_Si(0) + e⁻ → Au_Si–Bi_Si(-1)", "centre": "neutral", "energy_released_eV": {"HSE06": 0.42, "DD-r²SCAN": 0.46, "HISS": 0.56, "r²SCAN": 0.25}, "barrier_on_the_curves_eV": {"HSE06": 0.27, "DD-r²SCAN": 0.39, "HISS": 0.49, "r²SCAN": 0.08}, "Marcus's_barrier_eV": {"HSE06": 0.21, "DD-r²SCAN": 0.31, "HISS": 0.34, "r²SCAN": 0.08}, "emitted_light_eV": {"HSE06": 0.3, "DD-r²SCAN": 0.35, "HISS": 0.43, "r²SCAN": 0.16}, "its_width_at_0_K_eV": {"HSE06": 0.09, "DD-r²SCAN": 0.09, "HISS": 0.1, "r²SCAN": 0.08}, "absorbed_light_that_frees_the_carrier_eV": {"HSE06": 0.53, "DD-r²SCAN": 0.56, "HISS": 0.69, "r²SCAN": 0.33}, "doubts_on_the_cross_section": "In HSE06 the capture releases over three times its relaxation energy, where one vibration gives far too little, and other routes usually take over.", "direct_multiphonon_cross_section_at_300_K_cm²": {"HSE06": 1.6e-18, "DD-r²SCAN": 6.6e-20, "HISS": 4.9e-21, "r²SCAN": 2.8e-16}, "its_range_among_the_hybrids_in_decades": 2.5, "in_HSE06": {"coupling_eV_per_u½Å": 0.0054, "coupling_taken_at": "Au_Si–Bi_Si(-1)", "Sommerfeld_factor_at_300_K": 1.0, "coefficient_at_300_K_cm³_per_s": 3.3e-11, "cross_section_cm²": {"150 K": 1.9e-20, "450 K": 1.4e-17}, "its_activation_energy_near_300_K_eV": 0.15}}, "hole_capture": {"reaction": "Au_Si–Bi_Si(-1) + h⁺ → Au_Si–Bi_Si(0)", "centre": "attractive", "energy_released_eV": {"HSE06": 0.72, "DD-r²SCAN": 0.69, "HISS": 0.87, "r²SCAN": 0.53}, "barrier_rests_on_an_extended_curve_in": "r²SCAN", "barrier_on_the_curves_eV": {"HSE06": "not found, as too few points count", "DD-r²SCAN": "not found, as too few points count", "HISS": "not found, as too few points count", "r²SCAN": 0.42}, "Marcus's_barrier_eV": {"HSE06": 0.85, "DD-r²SCAN": 0.84, "HISS": 1.03, "r²SCAN": 0.6}, "emitted_light_eV": {"HSE06": 0.61, "DD-r²SCAN": 0.59, "HISS": 0.73, "r²SCAN": 0.45}, "its_width_at_0_K_eV": {"HSE06": 0.09, "DD-r²SCAN": 0.09, "HISS": 0.1, "r²SCAN": 0.07}, "absorbed_light_that_frees_the_carrier_eV": {"HSE06": 0.83, "DD-r²SCAN": 0.79, "HISS": 0.99, "r²SCAN": 0.61}, "doubts_on_the_cross_section": "An attractive centre often captures much faster through its hydrogen-like states.", "direct_multiphonon_cross_section_at_300_K_cm²": {"r²SCAN": 2e-19}, "in_HSE06": {"coupling_eV_per_u½Å": 0.011, "coupling_taken_at": "Au_Si–Bi_Si(0)", "Sommerfeld_factor_at_300_K": 6.9}}, "agreement_between_methods": {"the_level_lies": {"in the gap's upper half": "HSE06, DD-r²SCAN, HISS and r²SCAN"}, "the_electron's_capture_is": {"inverted": "HSE06, DD-r²SCAN, HISS and r²SCAN"}, "the_hole's_capture_is": {"inverted": "HSE06, DD-r²SCAN, HISS and r²SCAN"}, "range_of_λ_among_the_hybrids_as_percent_of_its_mean": 24}, "atoms_in_HSE06": {"orbital_that_takes_the_carrier": "By Löwdin's projections at x = 0.5 and one k-point, which can make like atoms differ, it has 26% on Si3 (mostly p), 12% on Au1 (mostly d), 8% on Si2 (mostly p) and 8% on Si1 (mostly p), and 12% on the half of the atoms that is furthest from the defect.", "bonds_and_near_distances_that_change_most_Å_from_0_to_-1": ["Si7–Si2 2.391 → 2.352", "Si8–Si1 2.388 → 2.352", "Si9–Si3 2.375 → 2.349", "Si9–Si11 2.384 → 2.361", "Si3–Si10 2.372 → 2.349", "Si10–Si12 2.383 → 2.361"], "columns": "atom | place at x = 0, in Å from the defect's middle | move to x = 1, in Å | moments at x = 0 and 1, in μB", "nearest_atoms": ["Bi1 | 0.77 0.85 0.77 | -0.06 -0.01 -0.06 | 0.00 0.01", "Au1 | -0.77 -0.85 -0.77 | -0.07 -0.01 -0.07 | 0.00 0.20", "Si1 | -2.15 -1.77 0.90 | 0.07 -0.05 0.00 | 0.00 0.06", "Si2 | 0.90 -1.76 -2.16 | 0.01 -0.06 0.07 | 0.00 0.06", "Si3 | -1.97 0.85 -1.98 | 0.01 0.09 0.02 | 0.00 0.20", "Si4 | 2.34 -0.50 2.34 | -0.04 0.01 -0.04 | 0.00 0.01", "Si5 | 2.32 2.43 -0.64 | -0.01 0.00 0.01 | 0.00 0.00", "Si6 | -0.64 2.43 2.31 | 0.00 0.01 -0.01 | 0.00 0.00", "Si7 | 2.14 -3.07 -0.59 | 0.03 -0.04 0.00 | 0.00 0.04", "Si8 | -0.59 -3.08 2.14 | 0.00 -0.04 0.03 | 0.00 0.04", "Si9 | -3.24 2.24 -0.53 | -0.02 0.05 -0.01 | 0.00 0.03", "Si10 | -0.53 2.24 -3.25 | -0.02 0.04 -0.01 | 0.00 0.03", "Si11 | -4.61 3.64 -1.90 | -0.01 0.03 0.00 | 0.00 0.02", "Si12 | -1.90 3.64 -4.61 | 0.00 0.03 -0.01 | 0.00 0.02"]}, "curves_in_HSE06": {"columns": "x | Q in u½Å | the cell's energy in eV above its own minimum, of Au_Si–Bi_Si(0) | of Au_Si–Bi_Si(-1). Brackets mark a point that the curve leaves out, as one charge's electrons are changing their state there or before it, and a dash one that wasn't obtained.", "points": ["-4.46 | -10.54 | 2.588 | –", "-3.29 | -7.77 | 1.400 | (2.030)", "-2.19 | -5.17 | 0.610 | 1.144", "-1.10 | -2.60 | 0.150 | 0.496", "0.00 | 0.00 | 0.000 | 0.111", "0.25 | 0.59 | 0.007 | 0.062", "0.50 | 1.18 | 0.029 | 0.027", "0.75 | 1.77 | 0.063 | 0.007", "1.00 | 2.36 | 0.111 | 0.000", "2.13 | 5.05 | (0.436) | 0.131", "3.47 | 8.20 | – | (0.386)", "6.02 | 14.22 | – | (2.042)", "6.54 | 15.47 | – | (2.598)"]}, "host_crystal": {"primitive_cell_Å": ["0.0000 2.7221 -2.7221", "-2.7221 -2.7221 0.0000", "0.0000 2.7221 2.7221"], "supercell_matrix": [[-3, -6, -3], [-3, 0, 3], [-3, 0, -3]], "nearest_image_Å": 16.3, "means_over_directions_in_HSE06": {"optical_permittivity": 11.22, "static_permittivity": 11.2}, "masses_of_one_band_and_valley_in_HSE06": {"electron": {"density_of_states": 0.32, "harmonic_mean": 0.26}, "hole": {"density_of_states": 0.57, "harmonic_mean": 0.22}}}, "notes_on_the_results": {"notes_with_values_in_HSE06_unless_they_name_another_method": ["In the search for starts Au_Si–Bi_Si(0) had another spin within 0.1 eV, so its spin is undecided.", "In r²SCAN the search's lowest Au_Si–Bi_Si(0) had a net spin of 2 μB, but that method's values here are at HSE06's spin."]}, "run_times": ["HSE06 relaxation and search for lower electronic states in our DFT code, 3 runs (216 atoms): 41 to 59 s each on one H100.", "HSE06 in our DFT code: both charges' relaxations, the points of both curves, and the searches for lower electronic states (216 atoms): 541 s on one H100.", "HSE06 relaxation of the perfect supercell, and band edges in the primitive cell, in our DFT code (216 atoms): 14 s on one H100.", "HSE06 electron–phonon couplings with the band edges in our DFT code (216 atoms): 265 s on one H100.", "DD-r²SCAN in our DFT code: both charges' relaxations, the points of both curves, and the searches for lower electronic states (216 atoms): 655 s on one H100.", "DD-r²SCAN relaxation of the perfect supercell, and band edges in the primitive cell, in our DFT code (216 atoms): 18 s on one H100.", "HISS in our DFT code: both charges' relaxations, the points of both curves, and the searches for lower electronic states (216 atoms): 420 s on one H100.", "HISS relaxation of the perfect supercell, and band edges in the primitive cell, in our DFT code (216 atoms): 37 s on one H200.", "r²SCAN in our DFT code: both charges' relaxations, the points of both curves, and the searches for lower electronic states (216 atoms): 3,955 s on 32 vCPUs (Intel Xeon 6975P-C).", "r²SCAN relaxation of the perfect supercell, and band edges in the primitive cell, in our DFT code (216 atoms): 38 s on 32 vCPUs (AMD EPYC)."]}